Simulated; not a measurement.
{"formula": "ScHBr2", "space_group": "R3m", "property": "relaxed structure and formation energy", "method": {"name": "r²SCAN+rVV10", "program": "dft", "known_error": "On layered crystals in our tests, it missed measured formation enthalpies by 0.08 eV per atom and volumes by 1.9% on average. Its competing phases and elements may have used any of our builds. Put on one zero, their energies agreed within 0.13 meV per atom in nine of ten, but about one magnetic run in fifty ended in another state."}, "notes": ["A learned potential took the relaxation's first steps, and DFT finished it. No distortion of lower symmetry was looked for, except any that an order of spins or orbitals brings, so the crystal may be unstable against one.", "The hull is built from a list of measured and predicted phases of these elements, in the same method. Most of those were relaxed by a learned potential and then loosely by DFT, which in a few left the potential's cell as it was.", "In our tests the cohesive energies of 22 transition metals missed by 0.4 eV per atom on average, and a compound carries its elements' errors in proportion.", "The formation energy leaves out zero-point energy, which matters with so much hydrogen.", "A label such as Br1 counts that element's sites, in the structure's order.", "The formation energy is relative to hcp Sc (ferromagnetic in r²SCAN+rVV10, unlike the real metal; the moments lower that metal by about 40 meV per Sc atom), H₂ molecules and solid Br₂.", "The gap of a halide in r²SCAN+rVV10 is typically 25 to 35% too narrow, by our tests."], "structure": {"cell": {"a": 3.586, "c": 20.755}, "sites": [["Sc", "3a", 0, 0, 0], ["H", "3a", 0, 0, 0.3333], ["Br", "3a", 0, 0, 0.5781], ["Br", "3a", 0, 0, 0.7551]], "relaxed_in": "r²SCAN+rVV10", "before_relaxation": {"source": "a calculated one from the Alexandria database", "space_group": "R3m", "cell": {"a": 3.611, "c": 22.182}, "sites": [["Sc", "3a", 0, 0, 0], ["H", "3a", 0, 0, 0.3334], ["Br", "3a", 0, 0, 0.5835], ["Br", "3a", 0, 0, 0.7498]]}}, "values": {"formation_energy_eV_per_atom": -1.529, "energy_above_hull_meV_per_atom": 0, "cohesive_energy_eV_per_atom": 3.91, "band_gap_eV": 2.85, "gap_is_direct": false, "least_direct_gap_eV": 3.01, "density_g_per_cm3": 4.44, "volume_Å3_per_atom": 19.26, "magnetic_order": "none", "dimensions_of_bonding": 2, "is_polar": true, "nearest_neighbours_Å": {"Sc–H": 2.07, "Sc–Br": 2.77}, "neighbours": {"Sc": "3 H at 2.07 Å and 6 Br at 2.77 Å", "H": "3 Sc at 2.07 Å", "Br1": "3 Sc at 2.77 Å", "Br2": "3 Sc at 2.77 Å"}, "shortest_distances_of_other_pairs_Å": {"Sc–Sc": 3.59}, "lowest_mixture_of_other_formulas": [{"formula": "ScBr3", "space_group": "R-3", "share_of_atoms": 0.5, "formation_energy_eV_per_atom": -1.954, "structure_is_by_analogy": true}, {"formula": "ScH2Br", "space_group": "R-3m", "share_of_atoms": 0.5, "formation_energy_eV_per_atom": -1.085, "structure_is_by_analogy": true}], "energy_above_that_mixture_meV_per_atom": -9}, "notes_on_the_results": {"notes": ["Through its 3 H and 6 Br, Sc shares faces with 6 Sc.", "The strongest bonds, judged by their lengths, form layers, and the shortest contact between those is Br–Br at 3.85 Å.", "Another structure of this formula, one from OQMD in space group P6_3/mmc, is level with the crystal, and has nearly the same volume.", "No moments survive from a start with parallel spins.", "The band gap is indirect, from the zone-boundary point k = (0, 0, 1.5) to a point near k = (0.12, 0.12, 0). The least direct gap lies at the zone-boundary point k = (0, 0, 1.5). Here k is in the reciprocal axes of the conventional cell."]}, "run_times": {"relaxation_and_ground_state": ["The learned potential PET-MAD, first guess at the structure, which DFT may not use (4 atoms): 12 s on 4 vCPUs (AMD EPYC).", "r²SCAN+rVV10 single point (4 atoms, 196 k-points, spin-polarised): 7 s on 4 vCPUs (Intel Xeon).", "r²SCAN+rVV10 relaxation, 2 runs (4 atoms): 10 s (196 k-points, 6 steps) and 28 s (578 k-points, 2 steps) on 4 vCPUs (Intel Xeon).", "r²SCAN+rVV10 single point with band energies, 2 runs (4 atoms, 196 k-points): 8 s (bands at 95 k-points) and 17 s (bands at 14 k-points) on 4 vCPUs (Intel Xeon).", "Together these used 5.5 vCPU-minutes."]}}